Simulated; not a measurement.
{"formula": "Ca2HfZrO6", "space_group": "P2_1/c", "property": "dielectric response", "method": {"name": "r²SCAN perturbation theory, at 0 K", "program": "dft", "known_error": "In our tests against measurements, in r²SCAN, electronic permittivities under 5, in transition metals' compounds, were typically 10% off (4 crystals), and static ones from 20 to 40 were 16% off (20, mostly measured at room temperature)."}, "notes": ["The indices and the reflectance, at normal incidence, hold well below the gap and above the vibrations, and the polarisability is by Clausius and Mossotti's relation. A single permittivity is a mean over directions, and the single index and the reflectance follow from the mean electronic permittivity. The principal indices are listed lowest first, and the birefringence is their spread.", "Tensors have x along a and y in the plane of a and b, and a Born tensor is that of the atom at its site's listed position, with a row for each direction of the field. An element's sites are numbered in the structure's order.", "The listed frequencies are harmonic, at Γ and transverse, with each degenerate set given once. Stability away from Γ wasn't calculated.", "The values leave out spin–orbit coupling.", "The remaining notes are on the crystal's structure and ground state.", "The gap in r²SCAN is typically 20 to 30% too narrow, by our tests."], "values": {"static_permittivity": 32.8, "electronic_permittivity": 4.17, "ionic_permittivity": 28.6, "refractive_index": 2.04, "principal_refractive_indices": [2.033, 2.046, 2.051], "birefringence": 0.018, "reflectance_below_the_gap": 0.118, "electronic_polarisability_Å3_per_formula_unit": 15.7, "static_permittivity_tensor": [[27.3, 0, 0.2], [0, 26.6, 0], [0.2, 0, 44.6]], "electronic_permittivity_tensor": [[4.19, 0, 0], [0, 4.21, 0], [0, 0, 4.13]], "born_charges_e": [{"site": "Ca", "mean": 2.4, "tensor": [[2.46, 0.12, 0.01], [0.17, 2.41, 0], [-0.01, 0.01, 2.34]]}, {"site": "Hf", "mean": 5.61, "tensor": [[5.58, 0.41, -0.59], [-0.27, 5.69, 0.09], [0.42, 0.27, 5.55]]}, {"site": "Zr", "mean": 5.66, "tensor": [[5.64, 0.39, 0.57], [-0.23, 5.73, -0.1], [-0.37, -0.25, 5.6]]}, {"site": "O1", "mean": -2.68, "tensor": [[-3.02, 1.18, -0.04], [1.21, -3.16, -0.11], [-0.04, -0.11, -1.85]]}, {"site": "O2", "mean": -2.68, "tensor": [[-3.0, -1.18, 0.02], [-1.22, -3.19, -0.14], [0.02, -0.13, -1.85]]}, {"site": "O3", "mean": -2.68, "tensor": [[-2.04, 0.03, 0.02], [0.14, -1.77, 0.01], [0.02, 0.01, -4.21]]}], "infrared_active_frequencies_cm-1": [91, 91, 121, 123, 123, 136, 168, 180, 188, 190, 195, 196, 200, 241, 246, 262, 267, 270, 276, 312, 325, 326, 341, 371, 400, 401, 465, 481, 482, 502, 505, 508, 526], "permittivity_that_each_adds": [5.08, 0.08, 0.06, 0.83, 2.96, 1.18, 0.05, 1.68, 1.43, 0.03, 2.41, 3.51, 0.18, 0.48, 1.02, 0.03, 2.44, 0.39, 0.01, 0.11, 0.04, 1.37, 1.41, 0.21, 0.06, 0.0, 0.02, 0.03, 0.06, 0.58, 0.51, 0.01, 0.4], "other_optical_frequencies_cm-1": [141, 163, 178, 186, 192, 214, 229, 242, 263, 294, 311, 351, 365, 366, 427, 433, 440, 473, 558, 564, 571, 721, 761, 782], "highest_polar_longitudinal_frequency_cm-1": 723}, "structure": {"cell": {"a": 5.567, "b": 5.753, "c": 9.737, "beta": 124.85}, "sites": [["Ca", "4e", 0.2367, 0.051, 0.7501], ["Hf", "2a", 0, 0, 0], ["Zr", "2d", 0.5, 0, 0.5], ["O", "4e", 0.1407, 0.2016, 0.4436], ["O", "4e", 0.2449, 0.6998, 0.444], ["O", "4e", 0.3549, 0.0401, 0.2489]], "relaxed_in": "r²SCAN", "starting_structure": "a calculated one from the Alexandria database"}, "ground_state": {"method": "r²SCAN", "program": "dft", "energy_above_hull_meV_per_atom": 0, "magnetic_order": "none"}, "notes_on_the_results": {"notes": ["Of the 28.6 that the ions add to the mean permittivity, 5.08 comes from the vibration at 91 cm⁻¹ (kinetic energy 41% Hf, 39% O and 10% Zr), 3.51 from that at 196 cm⁻¹ (40% O, 35% Hf and 22% Zr) and 2.96 from that at 123 cm⁻¹ (38% Ca, 34% Hf and 24% O). The polar vibrations' mean frequency, weighted by what each adds and taken over inverse squares, is 148 cm⁻¹.", "The lowest optical vibration's kinetic energy is 41% Hf, 39% O and 10% Zr, and the highest one's 100% O.", "The structure's symmetry forbids piezoelectricity."]}, "run_times": {"this_property": ["r²SCAN DFPT Γ-point phonons, permittivity and Born charges with their ground state (20 atoms, 36 k-points, further k-points of its own for the field's response): 61 s on 16 vCPUs (AMD EPYC)."]}}